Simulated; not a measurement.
{"formula": "TaCoSi", "space_group": "Pnma", "property": "surface energy and work function", "of": {"face": "(1 0 0)", "terminations": ["Ta, with Ta at 0.24 Å beneath it as cut", "Co, with Si at 0.52 Å beneath it as cut"]}, "method": {"name": "r²SCAN on a slab", "program": "dft", "known_error": "In our r²SCAN tests, work functions were 0.2 eV too low on average and up to 0.7 (37 faces of 16 crystals), and five elements' mean surface energies within 21% of measurement; compounds' are untested."}, "notes": ["The slab has no spin, so any moment that Co would take up at the face is left out.", "The surface stress is rough: in our test on one face of a metal, it went from 0.8 to 1.9 N/m with the mesh and the thickness.", "The cut breaks 23.7 Ta–Co (2.73 to 2.89 Å), 19.8 Ta–Si (2.61 to 2.63 Å), 7.9 Co–Co (2.66 Å), 7.9 Co–Si (2.28 Å) and 7.9 Ta–Ta (3.24 Å) bonds per nm², for the two new faces together.", "The slab's two sides differ, so its energy and stress are their means, and any pair of numbers is in the order of the terminations.", "The slab is bare and stoichiometric. A learned potential (PET-OMat) chose its cut and starting positions, from which r²SCAN relaxed it, with its middle held. A reconstruction may have been missed, and no other thickness was tried.", "The values leave out spin–orbit coupling."], "values": {"mean_surface_energy_J_per_m2": 3.3, "work_function_eV": [4.1, 4.82], "mean_tensile_surface_stress_averaged_over_directions_N_per_m": 3.2, "outer_atoms_move_out_from_slab_middle_A": [{"Ta": -0.21}, {"Co": -0.35}]}, "structure": {"cell": {"a": 6.179, "b": 3.63, "c": 6.973}, "sites": [["Ta", "4c", 0.0193, 0.25, 0.1798], ["Co", "4c", 0.1404, 0.25, 0.564], ["Si", "4c", 0.2756, 0.25, 0.883]], "relaxed_in": "r²SCAN", "starting_structure": "a calculated one from the Materials Project", "slab": {"atoms": 24, "thickness_A": 12.4, "surface_cell": {"a": 3.63, "b": 6.97, "gamma": 90.0}}}, "ground_state": {"method": "r²SCAN", "program": "dft", "energy_above_hull_meV_per_atom": 0, "magnetic_order": "none"}, "run_times": {"this_property": ["The learned potential PET-OMat, first guess at the structure, which DFT may not use (12 atoms): 7 s on 4 vCPUs (Intel Xeon).", "The learned potential PET-OMat, screening and relaxations of candidate slabs, 3 runs (at most 112 atoms): from 41 s (1 face) to 2.6 min (13 faces) on 16 vCPUs, summing to 4.0 min.", "r²SCAN relaxation in a fixed cell, 3 runs (cell with vacuum): from 25 s (24 atoms, 60 k-points, 5 steps) to 74 s (60 atoms, 24 k-points, 5 steps) on 16 vCPUs (AMD EPYC), summing to 2.7 min.", "r²SCAN single point, 6 runs: from 18 s (12 atoms, 1,320 k-points) to 72 s (60 atoms, 48 k-points, cell with vacuum) on 16 vCPUs (AMD EPYC), summing to 3.6 min.", "Together these used 2.7 vCPU-hours.", "These runs were for 3 cuts of its faces together."]}}